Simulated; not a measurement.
{"formula": "K2TiO3", "space_group": "Cmcm", "property": "point defect", "of": {"defect": "K vacancy"}, "method": {"name": "r²SCAN supercell at one k-point, searched from several starting structures in PBEsol, corrected for its size, and set against HSE06's band edges", "program": "VASP 6.6.1, with our DFT code for the band edges and the permittivity, and pydefect 0.10.1 for the correction", "known_error": "This sort of defect wasn't checked systematically, but donors' levels deeper than 0.1 eV were 0.4 eV from measured ones on average, and anion vacancies' 0.6 eV, and localised holes were up to 0.8 eV too deep; formation energies were 0.5 eV off for Schottky and Frenkel pairs, nearly all in halides, and a like calculation of neutral oxygen vacancies was 0.8 eV off."}, "notes": ["Charges from +1 to −1 were calculated, in a supercell of 72 atoms whose images lie 10.0 Å apart. There, at one mean-value k-point, away from Γ, VASP relaxed five defect structures with PBEsol, and then, with r²SCAN, the best at each charge that the defect held. A relaxation stops, often at its first step in the second functional, once it is predicted to gain under 4 meV more in the first or 8 meV in the second, and that gain is counted. One that runs out of steps may have up to 50 meV left. The size correction (after Kumagai and Oba) uses a static permittivity of 7 to 24 by axis.", "In such a compound of Ti, HSE06's gap may be too wide as well as too narrow, and the levels' depths err with it. The edges' error also passes into the formation energies of charged states, and of those with a shallow or localised carrier.", "The remaining notes are on the crystal's structure and ground state.", "In a wide-gap oxide of Ti, V, Nb, Ta, Mo or W, the gap in r²SCAN is typically 0 to 15% below the measured edge of absorption, by our tests."], "caution": "Some of these results are doubtful; see the notes after them.", "values": {"host_band_gap_eV": 5.19, "stable_charges": [0, -1], "further_charges_may_be_stable": true, "transition_levels": [{"charges": "0/-1", "above_valence_band_eV": 0.98, "below_conduction_band_eV": 4.21, "kind": "hole localised at the defect"}], "formation_energy_with_fermi_level_at_valence_band_top_eV": {"0": 1.53, "-1": 2.51}, "formation_energy_with_fermi_level_in_mid_gap_eV": -0.09, "growth_for_these_energies": {"favours_the_defect": "most", "chemical_potentials_from_elements_at_0_K_eV": {"K": -2.27}, "in_equilibrium_with": ["O₂ gas at 1000 K and 1 bar", "solid K₂Ti₂O₅ from the Materials Project"]}, "opposite_growth": {"chemical_potentials_from_elements_at_0_K_eV": {"K": 0.0}, "in_equilibrium_with": ["elemental K"], "adds_to_formation_energy_eV": 2.27}, "unpaired_electrons": {"0": 1, "-1": 0}, "capture_of_a_carrier": {"charge_before": 0, "captures": "electron", "zero_phonon_line_eV": 4.21, "relaxation_energy_eV": 1.02, "mean_phonon_energy_meV": 65, "huang_rhys_factor": 15.8, "classical_barrier_to_nonradiative_capture_eV": 2.48, "emission_peak_if_radiative_eV": 3.19, "emission_width_at_300_K_eV": 0.66}}, "structure": {"cell": {"a": 10.029, "b": 6.955, "c": 5.446}, "sites": [["K", "8g", 0.1624, 0.1482, 0.25], ["Ti", "4c", 0, 0.5852, 0.25], ["O", "4c", 0, 0.8379, 0.25], ["O", "8e", 0.3737, 0, 0]], "relaxed_in": "r²SCAN", "starting_structure": "a calculated one from the Materials Project"}, "ground_state": {"method": "r²SCAN", "program": "our DFT code", "energy_above_hull_meV_per_atom": 0, "magnetic_order": "none"}, "notes_on_the_results": {"notes": ["Aligned by the mean electrostatic potential, HSE06's valence-band top lies 0.69 eV below r²SCAN's, and its conduction-band bottom 0.54 eV above r²SCAN's, whose gap is 3.96 eV with the supercell's settings. Unless it is said below, a deep level stays put while those edges move, so its depth changes by that edge's shift.", "At the level (0/−1) the hole is localised on a single O (one with 3 K and 2 Ti neighbours). Its energy is taken from the orbital that it empties, in the distorted cell with that orbital filled, since r²SCAN would spread it out, and moves with the valence-band top from r²SCAN to HSE06. It isn't known whether the defect can turn positive, since no starting structure put a second hole into the first one's distortion.", "At a charge of −1, its 7 nearest O (at first 2.70 to 3.17 Å away) move about 0.1 Å outwards, and its nearest K (at first 3.26 Å away) moves about 0.2 Å inwards. At a charge of 0 the defect has the localised hole. 60% of its orbital is on one O, with 19% in all on two more O nearby. The first O's 2 bonds to Ti, of 1.94 Å, lengthen by 0.14 Å, and its 3 bonds to K, of 2.67 to 2.75 Å, change by between −0.01 and +0.08 Å.", "At a charge of 0 the defect can capture an electron from the conduction-band bottom, which frees 4.21 eV. The atoms then move, by 1.8 amu^½ Å in mass-weighted distance, and give 1.02 eV to phonons, so the emission peaks at 3.19 eV. Of that relaxation, 0.40 eV is the correction for the cell's size, mostly for the ions' polarisation beyond it. The motion and its forces are only those within the cell. By the forces that set off that motion, the phonons' mean energy is 65 meV, and so the Huang–Rhys factor is 16. That makes the band 0.61 eV wide at half its height in the cold, and 0.66 eV at 300 K. The two states' parabolas cross 2.5 eV up, which is the classical barrier to capture without light. Any error in HSE06's gap passes into these energies. Stiff modes rule the phonons' mean energy, so the Huang–Rhys factor is a lower bound. The electron is taken from its band's edge, though by this method it first traps itself in this crystal, by 0.59 eV, which would lower the zero-phonon line by as much. In our tests in GaN, this method's emission peaks were 0.15 to 0.9 eV too low.", "By this method a hole also traps itself in the perfect crystal, by 0.72 eV, so no more than the rest of its depth binds it to the defect.", "O₂ is taken as no richer than at 1000 K and 1 bar, and all else is at 0 K. With the Fermi level less than 2.68 eV below the conduction-band bottom its energy is below zero, so it would form until it had pushed the Fermi level back."]}, "run_times": {"this_property": ["Our DFT code, r²SCAN single point (12 atoms, 75 k-points): 8 s on 4 vCPUs (AMD EPYC).", "Our DFT code, HSE06 single point with band energies (12 atoms, 36 k-points, bands at 2 k-points): 36 s on 16 vCPUs (AMD EPYC).", "Our DFT code, r²SCAN single point with band energies (12 atoms, 90 k-points, bands at 4 k-points): 8 s on 4 vCPUs (AMD EPYC).", "Our DFT code, r²SCAN DFPT Γ-point phonons, permittivity and Born charges with their ground state (12 atoms, 75 k-points, further k-points of its own for the field's response): 27 s on 16 vCPUs (AMD EPYC).", "pydefect, finite-size charge corrections, 12 runs: 2 to 4 s each on 4 vCPUs (Intel Xeon), summing to 34 s.", "Its runs, timed or not, include those on the perfect crystal, and any on an element, but not those behind its hull of competing phases."]}}